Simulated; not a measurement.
{"formula": "RbKPdAs", "space_group": "Ama2", "property": "electric field gradients and quadrupole couplings", "method": {"name": "r²SCAN+rVV10", "program": "dft", "known_error": "In our tests on 74 crystals, none a known magnet or with a U, 83 quadrupole couplings lay typically 10% from the measured ones, but small ones can be far off, and in four salts with nearly degenerate d orbitals Fe's Mössbauer splittings were mostly 1.6 to 3 times too large."}, "notes": ["The gradients are for atoms at rest. Vzz is the tensor's principal value of largest size. A coupling is the size of eQVzz/h, for the isotope's tabulated quadrupole moment Q (Stone, IAEA, INDC(NDS)-0833, 2021).", "The gradients are those of the magnetic state, whose order, uneven filling of the orbitals or slight distortion can give a site a gradient or an asymmetry that the structure's symmetry forbids. Where it makes a site's atoms differ, the largest is given. An NQR line leaves out the hyperfine field of that order, which would split it.", "The remaining notes are on the crystal's structure and ground state.", "r²SCAN+rVV10 can give a metal moments that are too large, or that the real one lacks, and can choose the wrong order."], "caution": "Some of these results are doubtful; see the notes after them.", "structure": {"cell": {"a": 5.816, "b": 7.82, "c": 10.07}, "sites": [["Rb", "4b", 0.25, 0.1483, 0], ["K", "4b", 0.25, 0.1511, 0.3413], ["Pd", "4a", 0, 0, 0.6656], ["As", "4b", 0.25, 0.2492, 0.6718]], "relaxed_in": "r²SCAN+rVV10", "starting_structure": "a calculated one from the Open Quantum Materials Database"}, "values": {"sites": {"Rb": {"Vzz_1e21_V_per_m2": -3.66, "asymmetry": 0.45, "isotope": "87Rb", "quadrupole_coupling_size_MHz": 11.8, "highest_NQR_line_MHz": 6.1}, "K": {"Vzz_1e21_V_per_m2": -1.43, "asymmetry": 0.18, "isotope": "39K", "quadrupole_coupling_size_MHz": 2.09, "highest_NQR_line_MHz": 1.05}, "Pd": {"Vzz_1e21_V_per_m2": null}, "As": {"Vzz_1e21_V_per_m2": 8.51, "asymmetry": 0.65, "Vzz_axis": "at 85° to its shortest bond (to Pd)", "isotope": "75As", "quadrupole_coupling_size_MHz": 64.0, "highest_NQR_line_MHz": 34.2}}}, "ground_state": {"method": "r²SCAN+rVV10", "program": "dft", "energy_above_hull_meV_per_atom": 5, "magnetic_order": "ferromagnetic", "kind_of_order_is_decided_in_this_method": false}, "notes_on_the_results": {"notes": ["In 10²¹ V/m², Vzz comes out as −11.4 (asymmetry 0.08) at Pd. That isn't given as a value, since it's what is left of large parts that cancel, on which our codes have disagreed.", "By Löwdin's projections, As's p orbital along the axis of Vzz holds 1.39 electrons, and the two across it 1.46 each on average. These counts move charge from anions to cations, so they compare only between sites with like neighbours, and to about 0.03 electron. In our tests an imbalance of under 0.2 electron followed the gradient poorly.", "At Rb and K, a coarser mesh of k-points may change the gradient by up to a quarter, or by 0.04 × 10²¹ V/m² where it is small.", "The remaining notes are on the crystal's structure and ground state.", "The magnetic order is undecided, since a rougher run with opposed spins, which are slight within the atomic spheres, ended near or below parallel spins and wasn't followed up."]}, "run_times": {"this_property": ["r²SCAN+rVV10 single point with electric field gradients, 2 runs (8 atoms, spin-polarised): 90 s (900 k-points) and 3.5 min (1,694 k-points) on 16 vCPUs (Intel Xeon).", "r²SCAN+rVV10 single point (8 atoms, 480 k-points, spin-polarised): 54 s on 16 vCPUs (Intel Xeon).", "Together these used 94 vCPU-minutes."]}}